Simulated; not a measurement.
{"formula": "Ge", "space_group": "Fd-3m", "property": "point defect", "of": {"defect": "Sn on Ge's site"}, "method": {"name": "DD-RSH-CAM supercell at one k-point, with the atoms relaxed from where r²SCAN left them after a search in PBEsol, and corrected for its size, with r²SCAN's changes of energy in a larger supercell of 128 atoms", "program": "VASP 6.6.1, with our DFT code for the band gap and the permittivities, and pydefect 0.10.1 for the correction", "known_error": "This sort of defect wasn't checked systematically, but donors' levels deeper than 0.1 eV were 0.4 eV from measured ones on average, and anion vacancies' 0.2 eV; those tests had no larger supercell and no relaxation in the hybrid. This method failed a later check on impurities in Ge, which was that check's only host with a gap under 1 eV. It missed 3 of 7 measured levels, and we allowed at most a fifth. With each missed one put at a band edge, it was off by 30% of the gap on average, and a guess of mid-gap by 38%. That leaves out 23 more, which it hadn't settled or hadn't been run for."}, "notes": ["VASP then relaxed the perfect cell and one of the defect's structures in DD-RSH-CAM, on the same lattice. The perfect cell's atoms hardly moved. The valence-band top is the perfect cell's highest level, moved by r²SCAN's step from its k-point to the true top, and the gap of 0.7 eV is DD-RSH-CAM's by our DFT code. DD-RSH-CAM's share of exact exchange falls from 100% at short range to 6% at long range, which is the inverse of the crystal's electronic permittivity, and is half way between at 0.4 Å.", "Only the nearest neighbours are listed, so longer bonds may be left out."], "caution": "Some of these results are doubtful; see the notes after them.", "structure": {"origin_choice": 2, "cell": {"a": 5.673}, "sites": [["Ge", "8a", 0.125, 0.125, 0.125]], "relaxed_in": "r²SCAN", "starting_structure": "a measured one from the Crystallography Open Database"}, "values": {"host_band_gap_eV": 0.69, "stable_charges": [0], "transition_levels": []}, "ground_state": {"method": "r²SCAN", "program": "our DFT code", "energy_above_hull_meV_per_atom": 0, "magnetic_order": "none"}, "notes_on_the_results": {"notes": ["Charges from +2 to −2 were calculated, in a supercell of 54 atoms whose images lie 12.0 Å apart. There, at one mean-value k-point, away from Γ, VASP relaxed 13 defect structures with PBEsol, and then, with r²SCAN, the best at each charge that the defect held. A relaxation stops, often at its first step in the second functional, once it is predicted to gain under 4 meV more in the first or 8 meV in the second, and that gain is counted. One that runs out of steps may have up to 50 meV left. The size correction (after Kumagai and Oba) uses a static permittivity of 17.5. Across a direct gap of only 0.37 eV that permittivity may be too large, and so the correction too small.", "With r²SCAN, VASP also relaxed the states that are stable or nearly so in a larger supercell, of 128 atoms whose images lie 16.0 Å apart, and corrected them likewise. That changed their energies by −0.03 eV at 0. DD-RSH-CAM wasn't run in that cell, and its energies at those charges are given the same changes.", "The defect is neutral at every Fermi level, with no level found in the gap. No positive state was found to be stable in the gap. No negative state was found to be stable in the gap.", "Counting from the valence-band top, the study from r²SCAN's energies, in HSE06's gap of 0.8 eV, has no level in the gap.", "At a charge of 0, it has 4 Ge at 2.57 Å, where Ge had 4 Ge at 2.46 Å.", "The defect's own relaxation in DD-RSH-CAM gained 0.00 eV at 0.", "The remaining notes are on the crystal's structure and ground state.", "In r²SCAN, a gap as narrow as this crystal's is often half the real one, or less."]}, "run_times": {"this_property": ["Our DFT code, r²SCAN DFPT permittivity and Born charges with their ground state (2 atoms, 9×9×9 k-mesh, 9×9×9 k-mesh for the density and further k-points of its own for the field's response): 17 s on 4 vCPUs (Intel Xeon).", "Our DFT code, RPA@r²SCAN dielectric matrix at one q-point with its ground state (2 atoms, 2×2×2 k-mesh, 410 empty bands, 150 eV screening cutoff): 4 s on 4 vCPUs (Intel Xeon).", "Our DFT code, DD-RSH-CAM single point (2 atoms, 7×7×7 k-mesh): 5 s on 16 vCPUs (AMD EPYC).", "Our DFT code, DD-RSH-CAM's screened stand-in single point with band energies (2 atoms, 7×7×7 k-mesh, bands at 3 k-points): 13 s on 16 vCPUs (AMD EPYC).", "Our DFT code, r²SCAN single point (2 atoms, 6×6×6 k-mesh): 4 s on 4 vCPUs (Intel Xeon).", "Our DFT code, HSE06 single point with band energies (2 atoms, 7×7×7 k-mesh, bands at 3 k-points): 10 s on 16 vCPUs (AMD EPYC).", "Our DFT code, r²SCAN single point with band energies (2 atoms, 7×7×7 k-mesh, bands at 4 k-points): 5 s on 4 vCPUs (Intel Xeon).", "Our DFT code, r²SCAN DFPT Γ-point phonons, permittivity and Born charges with their ground state (2 atoms, 9×9×9 k-mesh, 9×9×9 k-mesh for the density and further k-points of its own for the field's response): 20 s on 4 vCPUs (Intel Xeon).", "pydefect, finite-size charge corrections, 12 runs: 2 to 3 s each on 4 vCPUs (AMD EPYC), summing to 29 s.", "Its runs, timed or not, include those on the perfect crystal, and the semilocal search for the defect's structures."]}}